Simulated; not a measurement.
{"formula": "BaCr2As2", "space_group": "I4/mmm", "property": "phonon spectrum", "method": {"name": "harmonic phonons by finite displacements in r²SCAN", "program": "The DFT code for the forces and phonopy 4.13 for the interpolation, with our own scripts for the force constants and sums", "known_error": "In our tests on crystals that r²SCAN makes magnetic metals, the highest optical frequency at Γ, without any longitudinal shift, was typically 4% from the measured one and at worst 19% (12 crystals), but it gave a stable ferromagnet (hcp Co) a large imaginary mode in two programs."}, "notes": ["The force constants are from frozen waves at 9 distinct wavevectors, on a superlattice that is at least 11 Å across.", "The electrons are smeared by 0.15 eV, which weakens any anomaly that comes from the Fermi surface.", "The sums over the modes are given whether or not the crystal survives to each temperature, and leave out anharmonicity, thermal expansion, the electrons' part and the spins' part.", "The k-points can move a metal's low modes far: in our tests a denser mesh raised one by half in one metal, and made a large imaginary one real in another.", "An instability that the Fermi surface causes between the calculated wavevectors could be missed, as could a weak one to a uniform strain.", "The Debye temperature is that of a Debye spectrum with the same mean frequency, and can lie far from the usual one, which rests on the sound waves.", "The dispersion's lines are in the reciprocal axes of the conventional cell, and run from Γ up to the wave that doubles the primitive cell. A point with * is interpolated, which is least sure for the lowest branches, and can make a real mode imaginary.", "Wavevectors q are in the reciprocal axes of the conventional cell.", "The remaining notes are on the crystal's structure and ground state.", "r²SCAN can give a metal moments that are too large, or that the real one lacks, and can choose the wrong order.", "r²SCAN's large moments on Cr made several metals' volumes over 5% too large in our tests."], "structure": {"cell": {"a": 4.177, "c": 12.958}, "sites": [["Ba", "2a", 0, 0, 0], ["Cr", "4d", 0, 0.5, 0.25], ["As", "4e", 0, 0, 0.3595]], "relaxed_in": "r²SCAN", "starting_structure": "a calculated one from the Materials Project"}, "values": {"has_imaginary_modes": false, "highest_frequency_cm-1": 258, "optical_frequencies_at_gamma_cm-1": [84, 84, 102, 112, 112, 170, 208, 239, 244, 244, 251, 251], "frequencies_at_zone_boundary_cm-1": {"q = (0, 0, 1)": [56, 56, 61, 61, 80, 83, 114, 114, 131, 204, 246, 246, 251, 251, 253], "q = (1/2, 0, 1/2)": [63, 71, 76, 80, 87, 90, 110, 140, 143, 208, 209, 245, 247, 248, 248], "q = (1/2, 1/2, 0)": [66, 87, 90, 90, 95, 103, 106, 158, 163, 179, 181, 232, 233, 247, 253]}, "dispersion_cm-1": {"(ζ, 0, 0)": {"ζ = 0": [0, 0, 0, 84, 84, 102, 112, 112, 170, 208, 239, 244, 244, 251, 251], "ζ = 1/4*": [40, 48, 77, 82, 87, 93, 105, 120, 165, 196, 233, 244, 246, 247, 250], "ζ = 1/2": [63, 72, 75, 79, 87, 90, 111, 137, 145, 207, 210, 244, 247, 248, 249], "ζ = 3/4*": [57, 61, 62, 63, 88, 101, 106, 123, 142, 194, 235, 245, 245, 249, 254], "ζ = 1": [56, 56, 61, 61, 80, 83, 114, 114, 131, 204, 246, 246, 251, 251, 253]}, "(ζ, ζ, 0)": {"ζ = 0": [0, 0, 0, 84, 84, 102, 112, 112, 170, 208, 239, 244, 244, 251, 251], "ζ = 1/8*": [33, 35, 54, 84, 87, 97, 110, 115, 167, 201, 238, 242, 245, 246, 253], "ζ = 1/4*": [62, 64, 80, 86, 92, 95, 106, 126, 161, 185, 227, 236, 239, 249, 253], "ζ = 3/8*": [72, 79, 82, 84, 101, 103, 105, 145, 158, 178, 202, 233, 235, 249, 251], "ζ = 1/2": [66, 87, 90, 90, 95, 103, 106, 158, 163, 179, 181, 232, 233, 247, 253]}, "(0, 0, ζ)": {"ζ = 0": [0, 0, 0, 84, 84, 102, 112, 112, 170, 208, 239, 244, 244, 251, 251], "ζ = 1/4*": [16, 16, 23, 82, 82, 101, 113, 113, 164, 208, 242, 244, 244, 251, 251], "ζ = 1/2": [32, 32, 45, 77, 77, 98, 113, 113, 151, 206, 245, 245, 247, 251, 251], "ζ = 3/4*": [46, 46, 65, 69, 69, 92, 114, 114, 137, 205, 246, 246, 251, 251, 251], "ζ = 1": [56, 56, 61, 61, 80, 83, 114, 114, 131, 204, 246, 246, 251, 251, 253]}}, "density_of_states": {"bin_width_cm-1": 20, "percent_of_modes": [0, 1, 4, 15, 18, 10, 4, 7, 1, 6, 4, 9, 21]}, "mean_frequency_cm-1": 150, "mean_frequency_by_element_cm-1": {"Ba": 79, "Cr": 185, "As": 151}, "debye_temperature_of_the_mean_frequency_K": 288, "widest_gap_cm-1": 7, "branch_groups": [{"branches": 9, "range_cm-1": [0, 170], "kinetic_energy_percent": {"As": 44, "Ba": 33, "Cr": 22}}, {"branches": 6, "range_cm-1": [177, 258], "kinetic_energy_percent": {"Cr": 66, "As": 34}}], "zero_point_energy_meV_per_atom": 27.9, "vibrational_free_energy_meV_per_atom": {"50 K": 27, "100 K": 22, "200 K": 0, "298 K": -33, "600 K": -178, "1000 K": -430}, "vibrational_entropy_J_per_K_mol_atoms": {"50 K": 4.9, "100 K": 13.9, "200 K": 27.7, "298 K": 36.9, "600 K": 53.9, "1000 K": 66.5}, "isochoric_heat_capacity_J_per_K_mol_atoms": {"50 K": 9.1, "100 K": 17.0, "200 K": 22.3, "298 K": 23.7, "600 K": 24.6, "1000 K": 24.8}, "isochoric_specific_heat_at_298_K_J_per_g_K": 0.303, "mean_on_site_force_constant_N_per_m": {"Ba": 53, "Cr": 119, "As": 121}, "rms_displacement_along_one_axis_at_298_K_Å": {"Ba": 0.104, "Cr": 0.097, "As": 0.097}, "rms_displacement_along_one_axis_at_0_K_Å": {"Ba": 0.041, "Cr": 0.047, "As": 0.044}, "rms_displacement_by_axis_at_298_K_Å": {"Ba": {"c": 0.105, "perpendicular to c": 0.103}, "Cr": {"c": 0.097, "perpendicular to c": 0.097}, "As": {"c": 0.104, "perpendicular to c": 0.093}}}, "measured": ["Measured: Debye temperature 268 K (ThCr2Si2 type tetragonal, calorimetric, specific heat)."], "ground_state": {"method": "r²SCAN", "program": "dft", "energy_above_hull_meV_per_atom": 0, "magnetic_order": "antiferromagnetic"}, "notes_on_the_results": {"notes": ["The zone's boundary is listed only where a wave doubles the cell. The softest mode there has 55% of its kinetic energy on As and 45% on Cr, and moves the atoms mostly perpendicular to c.", "The forces are those of its calculated antiferromagnetic order at 0 K."]}, "run_times": {"this_property": ["r²SCAN single point, 35 runs (spin-polarised): from 12 s (10 atoms, 400 k-points) to 9.3 min (40 atoms, 100 k-points) on 16 vCPUs, summing to 91 min.", "phonopy, phonon spectrum and thermal properties from given force constants (5 atoms): 1 s on 4 vCPUs (AMD EPYC).", "phonopy, phonon density of states from given force constants (5 atoms): 2 s on 4 vCPUs (AMD EPYC).", "phonopy, phonon dispersion from given force constants (5 atoms): 2 s on 4 vCPUs (AMD EPYC).", "Together these used 24 vCPU-hours."]}}